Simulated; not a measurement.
{"formula": "CaCu3Sn4O12", "space_group": "Im-3", "property": "magnetic ground state among collinear orders", "method": {"name": "r²SCAN", "program": "dft", "known_error": "On insulators without a U in our tests, it told rightly whether a magnet has a net moment or is an antiferromagnet in 124 of 135, missed measured ordered moments by 0.4 μB on average, and gave an order to 9 of 22 that really have none."}, "notes": ["The moments are spins alone, and a site's is that within a sphere whose radius is about 0.4 of its atom's shortest bond.", "The values with spin–orbit coupling rest on a further run, with no atom moved and the spins started along c. All the others leave it out."], "caution": "Some of these results are doubtful; see the notes after them.", "structure": {"cell": {"a": 7.664}, "sites": [["Ca", "2a", 0, 0, 0], ["Cu", "6b", 0, 0.5, 0.5], ["Sn", "8c", 0.25, 0.25, 0.25], ["O", "24g", 0, 0.1708, 0.3075]], "relaxed_in": "r²SCAN", "starting_structure": "a calculated one from the Materials Project"}, "values": {"magnetic_order": "ferromagnetic", "kind_of_order_is_decided_in_this_method": true, "net_moment_μB_per_formula_unit": 3.0, "magnetisation_T": 0.16, "site_moments_μB": {"Cu": 0.67, "O": 0.08}, "with_spin_orbit": {"sizes_of_spin_moments_μB": {"Cu": 0.67}, "net_spin_moment_μB_per_formula_unit": 2.99}, "without_it_on_the_same_k_points": {"sizes_of_spin_moments_μB": {"Cu": 0.67}, "net_spin_moment_μB_per_formula_unit": 3.0}, "list_of_orders": [{"order": "parallel spins", "energy_meV_per_magnetic_atom": 0}, {"order": "spins opposed in all of the Cu–Cu pairs at 3.83 Å and none at 5.42 Å", "energy_meV_per_magnetic_atom": 0.7}, {"order": "spins opposed in 1/3 of the Cu–Cu pairs at 3.83 Å and half at 5.42 Å", "energy_meV_per_magnetic_atom": 1.3}, {"order": "spins opposed in 1/3 of the Cu–Cu pairs at 3.83 Å and 2/3 at 5.42 Å", "energy_meV_per_magnetic_atom": 1.7}]}, "measured": ["The measured magnetic order is ferromagnetic, at low temperature (quoted by Cheng et al., Physical Review B, 2011).", "A real order can be non-collinear, or repeat over a longer distance than any of the few arrangements that are calculated."], "ground_state": {"method": "r²SCAN", "program": "dft", "energy_above_hull_meV_per_atom": 34}, "notes_on_the_results": {"notes": ["By their coarse meshes of k-points, the list's energies can be several meV off.", "This is the lowest state found from six collinear starts. The list's distances and energies, per Cu, are from rougher runs with fewer k-points, on the structure relaxed from parallel spins. With the full k-points, and relaxed only where that promised a gain, the best other state lies 0.8 meV per Cu higher. The list leaves out further states, from +2.1 up.", "Without a U, the gap in r²SCAN of a compound with moments on an open d shell can be several times too narrow."]}}